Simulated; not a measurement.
{"formula": "Tl2SnBr6", "space_group": "I4/m", "property": "effective masses", "method": {"name": "r²SCAN+rVV10 without spin–orbit coupling or phonons, as the bare bands' conductivity masses, averaged over each edge's carriers at 300 K", "program": "The DFT code and BoltzTraP2 26.3.1", "known_error": "In our tests against HSE06 with spin–orbit coupling, r²SCAN's mean masses were 8% off for the electrons of 12 semiconductors and 13% off for the holes of nine, which were mostly too light."}, "notes": ["A carrier's mass is the harmonic mean over directions.", "The distance to the next band is the least at one k-point, among the states within 0.1 eV of the edge.", "Coordinates of k are in the reciprocal axes of the conventional cell.", "The remaining notes are on the crystal's structure and ground state.", "Without spin–orbit coupling, the gap in r²SCAN+rVV10 of a halide of Tl or Pb is typically about 10% too narrow."], "values": {"electron_mass_mₑ": 0.49, "electron_masses_by_direction_mₑ": {"in the ab plane": 0.5, "along c": 0.48}, "electron_density_of_states_mass_mₑ": 0.48, "effective_density_of_conduction_states_at_300_K_per_cm3": 8.4e+18, "conduction_bottom_at": "Γ", "distance_to_the_next_conduction_band_eV": 3.71, "hole_mass_mₑ": 1.3, "hole_masses_by_direction_mₑ": {"in the ab plane": 1.6, "along c": 0.97}, "hole_density_of_states_mass_mₑ": 2.0, "effective_density_of_valence_states_at_300_K_per_cm3": 7e+19, "valence_top_at": "near k = (0, 0, 0.5)", "distance_to_the_next_valence_band_eV": 0.23}, "structure": {"cell": {"a": 7.205, "c": 10.85}, "sites": [["Tl", "4d", 0, 0.5, 0.25], ["Sn", "2a", 0, 0, 0], ["Br", "4e", 0, 0, 0.2425], ["Br", "8h", 0.2084, 0.2958, 0]], "relaxed_in": "r²SCAN+rVV10", "starting_structure": "a calculated one, made by putting other elements into a structure from the Materials Project or the Crystallography Open Database and relaxing it with the learned potential PET-OMat"}, "ground_state": {"method": "r²SCAN+rVV10", "program": "dft", "energy_above_hull_meV_per_atom": 0, "magnetic_order": "none"}, "run_times": {"this_property": ["r²SCAN+rVV10 single point with band energies, 2 runs (9 atoms, 4×4×4 k-mesh): 6 s (bands at 1 k-point) and 13 s (bands at 34 k-points) on 4 vCPUs (Intel Xeon).", "r²SCAN+rVV10 single point with band energies, 4 runs (9 atoms, 4×4×4 k-mesh): from 9 s (bands at 233 k-points) to 13 s (bands at 265 k-points) on 16 vCPUs (Intel Xeon), summing to 41 s.", "BoltzTraP2, band interpolation and Boltzmann transport (9 atoms, 5 bands, 496 irreducible k-points): 4 s on 4 vCPUs (AMD EPYC).", "Together these used 12 vCPU-minutes."]}}